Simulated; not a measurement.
{"series": "one dangling bond's passivants (at H144, a dangling bond on N, backed by two Si) in a stack of Si₄O₅N₂ on Si(001), by the passivant", "what_changes": "the passivant", "about": "These values are gathered from the members' own records, and the series may have further members that aren't given here. A pair of members is compared in the methods that have both. The methods disagree on it if two put it in opposite orders, each by more than any stated margin, and it's otherwise too close to tell if one is within that margin. Signs are counted likewise. A percentage is null where the mean size is within the margin. Agreement between methods doesn't show that they're right.", "quantities": [{"quantity": "the binding energy against the free atoms or radicals, in eV, with the Fermi level at mid-gap in Si", "methods_and_checks": ["Plane-wave PAW DFT, with waves that fade out about a cutoff of 510 eV and end at 561, the one k-point (¼, ¼, ¼) and 0.01 eV of Gaussian smearing. The meta-GGA r²SCAN and the screened hybrid HSE06 each relaxed all the atoms, at a fixed lattice. The learned potential PET-MAD proposed the forms. Each defect is in its lowest held charge, and a group such as OH is whole unless a note says otherwise. A layer's band edges are calculated apart, in the same functional on a k-mesh, and lined up by the potential at its inner atoms. They are the bulk material's, and lack a thin layer's confinement, though a monolayer's are those of the lone sheet. A crystal's have r²SCAN's shift from spin–orbit coupling, which nothing else has, and a glass's lie in the tails of its bands. Against 10 measured activation energies of H₂'s reaction with dangling bonds and of the H's loss, with zero-point terms, HSE06 was 0.35 eV off on average (16% of their size). That missed our marks, but beat predicting no change between like cases. The others' mean misses were: HISS 0.36 eV (17%), r²SCAN 0.39 eV (18%). At the Si and Ge of a channel, its barriers counted from H₂ in the gas were on average 0.33 eV too low (21%), and its energies to free an H atom 0.48 eV too high (18%). Some of the measured barriers count from H₂ dissolved in the oxide, which could move that first error by 0.1 eV (6%) either way. Those are all in Si, SiGe, SiC or SiO₂, and no other material's, passivant's or step's energy was checked. r²SCAN's anharmonic X–H stretches were on average 2.6% from 12 measured ones, some of them on free surfaces. That failed our check, as it did no better between like cases than predicting no change. Against 10 measured levels of dangling bonds at Si and SiC under SiO₂, HSE06 was 0.58 eV off on average (28% of the gap). That failed our check, as it did no better between like cases than predicting no change. On Si its +1/0 levels were on average 0.31 eV too low (28%), and its 0/−1 levels 0.13 eV too high (12%). On SiC those of a C adatom over a second-layer C, which may not be the measured centre, were 2.01 eV too high (62%). Against 46 measured levels of main-group defects in bulk crystals, placed in the middle of such stacks' channels, HSE06 gave a value for 43, and was 0.13 eV off on average (7% of the gap). That missed our marks, but beat predicting no change between like cases. Against 24 measured levels of transition metals placed likewise, HSE06 was 0.18 eV off on average (13% of the gap). That passed our check. Against 9 measured levels in insulators, which are less surely assigned, HSE06 gave a value for 7, and was 0.54 eV off on average (8% of the insulator's calculated gap), mostly too low. That missed our marks, but beat predicting no change between like cases. Against 36 measured valence offsets at insulators, HSE06 was 0.73 eV off on average (36% of their size), mostly too low. That missed our marks, but beat predicting no change between like cases. HSE06's isotropic hyperfine couplings were a median of 22% from 9 measured ones. That missed our marks, but beat predicting no change between like cases."], "members": [{"member": "CH₃", "note": "At mid-gap HSE06 has the charge −1 when bare, and 0 with the passivant. The stack was built round an H atom at this site, so a larger passivant may have less room than one that was there as the insulator grew.", "HSE06": 2.72, "HISS": 2.89, "r²SCAN": 2.5}, {"member": "Cl", "note": "At mid-gap HSE06 has the charge −1 when bare, and 0 with the passivant. The stack was built round an H atom at this site, so a larger passivant may have less room than one that was there as the insulator grew.", "HSE06": 1.52, "HISS": 1.61, "r²SCAN": 1.45}, {"member": "F", "note": "At mid-gap HSE06 has the charge −1 when bare, and 0 with the passivant. The stack was built round an H atom at this site, so a larger passivant may have less room than one that was there as the insulator grew.", "HSE06": 1.93, "HISS": 2.01, "r²SCAN": 1.91}, {"member": "H", "note": "At mid-gap HSE06 has the charge −1 when bare, and 0 with the passivant.", "HSE06": 4.12, "HISS": 4.3, "r²SCAN": 3.98}, {"member": "OH", "note": "At mid-gap HSE06 has the charge −1 when bare, and 0 with the passivant. The stack was built round an H atom at this site, so a larger passivant may have less room than one that was there as the insulator grew.", "HSE06": 1.92, "HISS": 2.0, "r²SCAN": 1.79}], "agreement": {"margin": 0.05, "all methods": {"on_each_member's_sign": {"agree": 5, "disagree": 0}, "on_each_pair's_order": {"agree": 9, "disagree": 0, "too_close_to_tell": 1}}, "HISS against HSE06": {"on_each_member's_sign": {"agree": 5, "disagree": 0}, "on_each_pair's_order": {"agree": 9, "disagree": 0, "too_close_to_tell": 1}, "mean_difference": 0.12, "mean_absolute_difference_as_percent_of_the_mean_size": 4.9, "mean_absolute_difference_in_changes_between_members_as_percent_of_their_mean_size": 4.8}, "r²SCAN against HSE06": {"on_each_member's_sign": {"agree": 5, "disagree": 0}, "on_each_pair's_order": {"agree": 9, "disagree": 0, "too_close_to_tell": 1}, "mean_difference": -0.116, "mean_absolute_difference_as_percent_of_the_mean_size": 4.8, "mean_absolute_difference_in_changes_between_members_as_percent_of_their_mean_size": 7.8}}}, {"quantity": "the energy that passivation takes up, in eV, with atoms exchanged with their elements and the Fermi level at mid-gap in Si", "methods_and_checks": ["Plane-wave PAW DFT, with waves that fade out about a cutoff of 510 eV and end at 561, the one k-point (¼, ¼, ¼) and 0.01 eV of Gaussian smearing. The meta-GGA r²SCAN and the screened hybrid HSE06 each relaxed all the atoms, at a fixed lattice. The learned potential PET-MAD proposed the forms. Each defect is in its lowest held charge, and a group such as OH is whole unless a note says otherwise. A layer's band edges are calculated apart, in the same functional on a k-mesh, and lined up by the potential at its inner atoms. They are the bulk material's, and lack a thin layer's confinement, though a monolayer's are those of the lone sheet. A crystal's have r²SCAN's shift from spin–orbit coupling, which nothing else has, and a glass's lie in the tails of its bands. Against 10 measured activation energies of H₂'s reaction with dangling bonds and of the H's loss, with zero-point terms, HSE06 was 0.35 eV off on average (16% of their size). That missed our marks, but beat predicting no change between like cases. The others' mean misses were: HISS 0.36 eV (17%), r²SCAN 0.39 eV (18%). At the Si and Ge of a channel, its barriers counted from H₂ in the gas were on average 0.33 eV too low (21%), and its energies to free an H atom 0.48 eV too high (18%). Some of the measured barriers count from H₂ dissolved in the oxide, which could move that first error by 0.1 eV (6%) either way. Those are all in Si, SiGe, SiC or SiO₂, and no other material's, passivant's or step's energy was checked. r²SCAN's anharmonic X–H stretches were on average 2.6% from 12 measured ones, some of them on free surfaces. That failed our check, as it did no better between like cases than predicting no change. Against 10 measured levels of dangling bonds at Si and SiC under SiO₂, HSE06 was 0.58 eV off on average (28% of the gap). That failed our check, as it did no better between like cases than predicting no change. On Si its +1/0 levels were on average 0.31 eV too low (28%), and its 0/−1 levels 0.13 eV too high (12%). On SiC those of a C adatom over a second-layer C, which may not be the measured centre, were 2.01 eV too high (62%). Against 46 measured levels of main-group defects in bulk crystals, placed in the middle of such stacks' channels, HSE06 gave a value for 43, and was 0.13 eV off on average (7% of the gap). That missed our marks, but beat predicting no change between like cases. Against 24 measured levels of transition metals placed likewise, HSE06 was 0.18 eV off on average (13% of the gap). That passed our check. Against 9 measured levels in insulators, which are less surely assigned, HSE06 gave a value for 7, and was 0.54 eV off on average (8% of the insulator's calculated gap), mostly too low. That missed our marks, but beat predicting no change between like cases. Against 36 measured valence offsets at insulators, HSE06 was 0.73 eV off on average (36% of their size), mostly too low. That missed our marks, but beat predicting no change between like cases. HSE06's isotropic hyperfine couplings were a median of 22% from 9 measured ones. That missed our marks, but beat predicting no change between like cases."], "members": [{"member": "CH₃", "note": "At mid-gap HSE06 has the charge −1 when bare, and 0 with the passivant. The stack was built round an H atom at this site, so a larger passivant may have less room than one that was there as the insulator grew.", "HSE06": -1.61, "HISS": -1.9, "r²SCAN": -1.4}, {"member": "Cl", "note": "At mid-gap HSE06 has the charge −1 when bare, and 0 with the passivant. The stack was built round an H atom at this site, so a larger passivant may have less room than one that was there as the insulator grew.", "HSE06": -0.21, "HISS": -0.41, "r²SCAN": -0.16}, {"member": "F", "note": "At mid-gap HSE06 has the charge −1 when bare, and 0 with the passivant. The stack was built round an H atom at this site, so a larger passivant may have less room than one that was there as the insulator grew.", "HSE06": -1.16, "HISS": -1.36, "r²SCAN": -1.05}, {"member": "H", "note": "At mid-gap HSE06 has the charge −1 when bare, and 0 with the passivant.", "HSE06": -1.85, "HISS": -2.04, "r²SCAN": -1.65}, {"member": "O in place of the N", "note": "At mid-gap HSE06 has the charge −1 when bare, and 0 with the passivant.", "HSE06": -4.25, "HISS": -4.5, "r²SCAN": -4.09}, {"member": "OH", "note": "At mid-gap HSE06 has the charge −1 when bare, and 0 with the passivant. The stack was built round an H atom at this site, so a larger passivant may have less room than one that was there as the insulator grew.", "HSE06": -1.53, "HISS": -1.77, "r²SCAN": -1.34}, {"member": "S in place of the N", "note": "At mid-gap HSE06 has the charge −1 when bare, and 0 with the passivant.", "HSE06": -1.11, "HISS": -1.21, "r²SCAN": -0.88}, {"member": "Se in place of the N", "note": "At mid-gap HSE06 has the charge −1 when bare, and 0 with the passivant.", "HSE06": -0.59, "HISS": -0.67, "r²SCAN": -0.36}], "agreement": {"margin": 0.05, "all methods": {"on_each_member's_sign": {"agree": 8, "disagree": 0}, "on_each_pair's_order": {"agree": 27, "disagree": 0, "too_close_to_tell": 1}}, "HISS against HSE06": {"on_each_member's_sign": {"agree": 8, "disagree": 0}, "on_each_pair's_order": {"agree": 27, "disagree": 0, "too_close_to_tell": 1}, "mean_difference": -0.194, "mean_absolute_difference_as_percent_of_the_mean_size": 12.6, "mean_absolute_difference_in_changes_between_members_as_percent_of_their_mean_size": 6.5}, "r²SCAN against HSE06": {"on_each_member's_sign": {"agree": 8, "disagree": 0}, "on_each_pair's_order": {"agree": 27, "disagree": 0, "too_close_to_tell": 1}, "mean_difference": 0.173, "mean_absolute_difference_as_percent_of_the_mean_size": 11.2, "mean_absolute_difference_in_changes_between_members_as_percent_of_their_mean_size": 5.5}}}]}